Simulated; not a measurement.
{"formula": "CsTmZnSe3", "space_group": "Cmcm", "property": "electronic permittivity and Born charges", "method": {"name": "HSE06 perturbation theory, with the ions held, on the structure from r²SCAN+rVV10", "program": "our DFT code", "known_error": "In our tests of HSE06 on 19 crystals without moments, the electronic permittivity was typically 2% from the measured one, and at worst 35% too low, but no tested crystal had 4f in the core."}, "notes": ["The indices and the reflectance, at normal incidence, hold well below the gap and above the vibrations, and the polarisability is by Clausius and Mossotti's relation. A single permittivity is a mean over directions, and the single index and the reflectance follow from the mean electronic permittivity. The principal indices are listed lowest first, and the birefringence is their spread.", "Tensors have x along a and y in the plane of a and b, and a Born tensor is that of the atom at its site's listed position, with a row for each direction of the field. An element's sites are numbered in the structure's order.", "The structure's stability wasn't tested in HSE06.", "The remaining notes are on the crystal's structure and ground state.", "Tm is calculated as trivalent, with its 4f electrons held in the core, so their moment and levels are left out. Its PAW file is pslibrary's, regenerated with an added f projector that was set by agreement with VASP.", "Tm's empty 4f level may really lie below the conduction band, and narrow the gap.", "The gap in r²SCAN+rVV10 is usually too narrow, unless a real 4f level lies inside it."], "caution": "Some of these results are doubtful; see the notes after them.", "structure": {"cell": {"a": 4.08, "b": 15.806, "c": 10.761}, "sites": [["Cs", "4c", 0, 0.2583, 0.25], ["Tm", "4a", 0, 0, 0], ["Zn", "4c", 0, 0.5407, 0.25], ["Se", "4c", 0, 0.946, 0.25], ["Se", "8f", 0, 0.3822, 0.5556]], "relaxed_in": "r²SCAN+rVV10", "starting_structure": "a measured one from the Crystallography Open Database"}, "values": {"electronic_permittivity": 4.92, "refractive_index": 2.22, "principal_refractive_indices": [2.032, 2.298, 2.312], "birefringence": 0.28, "reflectance_below_the_gap": 0.143, "electronic_polarisability_Å3_per_formula_unit": 23.5, "electronic_permittivity_tensor": [[5.28, 0, 0], [0, 4.13, 0], [0, 0, 5.34]], "born_charges_e": [{"site": "Cs", "mean": 1.44, "tensor": [[1.12, 0, 0], [0, 1.94, 0], [0, 0, 1.27]]}, {"site": "Tm", "mean": 3.42, "tensor": [[4.23, 0, 0], [0, 1.74, 0.35], [0, 0.45, 4.3]]}, {"site": "Zn", "mean": 1.55, "tensor": [[1.94, 0, 0], [0, 0.83, 0], [0, 0, 1.88]]}, {"site": "Se1", "mean": -2.2, "tensor": [[-2.26, 0, 0], [0, -1.21, 0], [0, 0, -3.13]]}, {"site": "Se2", "mean": -2.11, "tensor": [[-2.52, 0, 0], [0, -1.65, 0.07], [0, 0.17, -2.16]]}]}, "ground_state": {"method": "r²SCAN+rVV10", "program": "our DFT code", "energy_above_hull_meV_per_atom": 0, "magnetic_order_without_4f_moments": "none"}, "notes_on_the_results": {"notes": ["The field's k-mesh was a little too coarse. So HSE06's response is corrected by two thirds of the change that r²SCAN shows from that mesh to a converged one, since HSE06's electronic permittivity changed by about that share in our tests. Uncorrected, the mean electronic permittivity is 4.86."]}, "run_times": {"this_property": ["Our DFT code, HSE06 single point (12 atoms, 20 k-points): 47 s on 16 vCPUs (AMD EPYC).", "Our DFT code, HSE06 DFPT permittivity and Born charges with their ground state (12 atoms, 20 k-points): 6.9 min on 32 vCPUs (AMD EPYC).", "Our DFT code, r²SCAN DFPT permittivity and Born charges with their ground state, 2 runs (12 atoms): 72 s (20 k-points) and 7.5 min (81 k-points, 768-point k-mesh for the field's response in a reduced basis) on 16 vCPUs.", "Together these used 6.2 vCPU-hours."]}}